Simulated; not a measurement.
{"formula": "La2Ir2O7", "space_group": "Fd-3m", "property": "a calculation that gave no result", "of": {"calculation": "small strains"}, "method": {"name": "small strains, for the crystal as relaxed in r²SCAN", "program": "The DFT code for the ground state"}, "notes": ["The remaining notes are on the crystal's structure and ground state.", "Without a U, r²SCAN can turn an insulating oxide or halide with moments into a metal.", "r²SCAN can give a metal moments that are too large, or that the real one lacks, and can choose the wrong order."], "caution": "The crystal's structure or ground state is in some doubt; see the notes after the results.", "structure": {"origin_choice": 2, "cell": {"a": 10.495}, "sites": [["La", "16c", 0, 0, 0], ["Ir", "16d", 0.5, 0.5, 0.5], ["O", "8a", 0.125, 0.125, 0.125], ["O", "48f", 0.4214, 0.125, 0.125]], "relaxed_in": "r²SCAN", "starting_structure": "a calculated one from the Alexandria database"}, "ground_state": {"method": "r²SCAN", "program": "dft", "energy_above_hull_meV_per_atom": 22, "magnetic_order": "antiferromagnetic", "kind_of_order_is_decided_in_this_method": false}, "notes_on_the_results": {"notes": ["A strained cell's electrons did not reach self-consistency.", "The remaining notes are on the crystal's structure and ground state.", "The magnetic order is undecided, since the lowest states are too close to rank with confidence.", "The moments vanish in a run with spin–orbit coupling, so the magnetic order that is given may exist only without it."]}, "run_times": {"this_calculation": ["r²SCAN relaxation in a fixed cell for the elastic constants, 2 runs (44 atoms, 486 k-points, spin-polarised): 35 min (7 steps) and 38 min (8 steps) on 32 vCPUs (AMD EPYC).", "r²SCAN relaxation in a fixed cell for the elastic constants, with its SCF unconverged, 2 runs (44 atoms, 486 k-points, spin-polarised): 25 to 45 min each on 32 vCPUs (AMD EPYC).", "r²SCAN relaxation in a fixed cell for the elastic constants, with its SCF unconverged, 4 runs (44 atoms, 486 k-points, spin-polarised): 46 to 89 min each on 16 vCPUs (AMD EPYC), summing to 4.4 h.", "Together these used 146 vCPU-hours."]}}